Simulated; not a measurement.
{"formula": "Mn2CoB2", "space_group": "P4/mbm", "property": "orbital make-up of the electronic states", "method": {"name": "r²SCAN, with Löwdin's projections of the states", "program": "our DFT code", "known_error": "In our tests on 61 crystals, our DFT code and VASP agreed within 0.05 eV on a centre and 1 point on a share nine times in ten, but another choice of orbitals often changes a share by 10 to 60% of itself, and typically moves a centre by 0.1 eV, or by 0.3 for an early metal's d and 0.7 for a metal's p."}, "notes": ["Our DFT code projects the states on free atoms' orbitals, made orthogonal by Löwdin's method, and our own script averages over energy, so counts and shares are approximate.", "A shell's centre is the mean energy of the middle 80% of its filled states, over all its element's atoms, and its marks are the means around their 10% and 90% points. Its count includes its share of the bonds, so a formally empty shell has one too.", "Energies are from the Fermi level, and states are counted down to −12 eV, or −17 for B 2p. A shell may have gaps between its marks, so its centre is a mean and needn't be a level. Weight in a distant band can pull a mark far out, and the centre too.", "Densities of states are of both spins, and are converged to about 5%, except beside narrow peaks and in dips. Those at the Fermi level are averaged over about 0.1 eV, so beside a steep edge they take in its tail.", "The rest of the states lies in shells that aren't named, such as most elements' outer s, or in no orbital, as between the atoms. Most metals' empty p shells aren't projected on, so their neighbours' counts and shares take in part of that weight.", "The remaining notes are on the crystal's structure and ground state.", "r²SCAN puts the magnetic metals Cr, Fe and Co too low in energy beside many of their compounds, so one that has been made can seem unstable, most of all where that element is among its competing phases.", "r²SCAN can give a metal moments that are too large, or that the real one lacks, and can choose the wrong order."], "values": {"filled_shells": {"Mn 3d": {"electrons_per_atom": 5.7, "centre_eV": -2.8, "lower_mark_eV": -5.6, "upper_mark_eV": -0.9}, "Co 3d": {"electrons_per_atom": 7.7, "centre_eV": -2.71, "lower_mark_eV": -4.9, "upper_mark_eV": -1.1}, "B 2p": {"electrons_per_atom": 2.8, "centre_eV": -4.63, "lower_mark_eV": -8.4, "upper_mark_eV": -1.6}}, "states_at_the_fermi_level_per_eV_per_atom": 0.34, "mean_states_per_eV_per_atom_in_ranges_from_the_fermi_level": {"−1.5 to 0 eV": 0.61, "−0.3 to 0 eV": 0.4, "0 to 0.3 eV": 0.28, "0 to 1.5 eV": 0.49}, "shares_at_the_fermi_level_percent": {"Mn 3d": 51, "B 2p": 23, "Co 3d": 17, "the rest": 9}, "states_at_the_fermi_level_per_eV_per_atom_of_its_element": {"Mn 3d": 0.43, "Co 3d": 0.28, "B 2p": 0.2}}, "structure": {"cell": {"a": 5.497, "c": 3.005}, "sites": [["Mn", "4g", 0.1749, 0.6749, 0], ["Co", "2b", 0, 0, 0.5], ["B", "4h", 0.3848, 0.8848, 0.5]], "relaxed_in": "r²SCAN", "starting_structure": "a calculated one from the Alexandria database"}, "ground_state": {"method": "r²SCAN", "program": "our DFT code", "energy_above_hull_meV_per_atom": 9, "magnetic_order": "ferromagnetic"}, "notes_on_the_results": {"notes": ["Within 1.5 eV of the Fermi level the density of states, per eV and atom and averaged over about 0.1 eV, is highest (1.03) at the lower end of that range. Within 1.5 eV of the Fermi level it is lowest (0.27) at +0.20 eV."]}, "run_times": {"this_property": ["Our DFT code, r²SCAN single point with density of states (10 atoms, 588 k-points, 3,168-point k-mesh for the density of states, spin-polarised): 38 s on 16 vCPUs (AMD EPYC)."]}}